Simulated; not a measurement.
{"formula": "InGaO3", "space_group": "P6_3/mmc", "property": "a calculation that gave no result", "of": {"calculation": "a search for hops in a learned potential", "settings": {"ion": "In", "by": "interstitial"}}, "method": {"name": "a search for hops in a learned potential, for the crystal as relaxed in r²SCAN", "program": "UPET 0.3.1, and the DFT code"}, "notes": ["The remaining notes are on the crystal's structure and ground state.", "The gap of an oxide of Zn, Cd, In or tetravalent Sn in r²SCAN is often half the real one."], "structure": {"cell": {"a": 3.321, "c": 12.046}, "sites": [["In", "2a", 0, 0, 0], ["Ga", "2c", "1/3", "2/3", 0.25], ["O", "2b", 0, 0, 0.25], ["O", "4f", "1/3", "2/3", 0.0875]], "relaxed_in": "r²SCAN", "starting_structure": "a measured one from the Crystallography Open Database"}, "ground_state": {"method": "r²SCAN", "program": "dft", "energy_above_hull_meV_per_atom": 0, "magnetic_order": "none"}, "notes_on_the_results": {"notes": ["No barrier is given for interstitial In, since the search in the learned potential failed to reach the saddle of a hop that may decide the barrier, and a second search, in PET-OMat, gave no sound path either. So DFT had no sound path to calculate. The search ran in the learned potential PET-MAD, in a supercell of 90 atoms that repeats every 10.0 Å, with the crystal's lattice held. The interstitial and its saddles were then relaxed again in a cell of 270 atoms (15.6 Å), whose energies are given. The potential has no notion of charge. The interstitial is at (0.67, 0.33, 0.13), with 6 O at 2.04 to 2.33 Å, 1 more O at 2.53 Å and 3 Ga at 2.66 Å. Energies are counted from the interstitial's lowest form. The lowest hops are one in which 2 atoms move together, by 2.45 and 2.45 Å, with its saddle at 0.82 eV (0.58 in the smaller cell); another in which 2 atoms move together, by 2.45 and 2.45 Å, at 0.83 eV (0.58 in the smaller cell); one of 2.95 Å along c, at 2.88 eV (3.70 in the smaller cell); one in which 2 atoms move together, by 2.47 and 2.45 Å, at 3.82 eV. Of 9 candidate hops, 5 were followed to a saddle, and 1 of those proved to be several hops in a row. As the potential relaxes them, without DFT, the hops that it followed to a saddle cross the crystal in the ab plane at 0.82 eV, which is at best an upper limit. That figure doesn't count as a value. Halfway along, and roughly relaxed by the potential in the smaller cell, one hop whose saddle wasn't reached lies at 0.02 eV. The search broke down there, so that is no result. Its band had its highest image at 41.71 eV when given up, which is no result either. The search was then repeated with PET-OMat as the potential. As the potential relaxes them, without DFT, the hops that it followed to a saddle cross the crystal in the ab plane at 0.99 eV, which fails a check and may be far off. That figure doesn't count as a value. Halfway along, and roughly relaxed by the potential in the smaller cell, one hop whose saddle wasn't reached lies at 0.21 eV. The search broke down there, so that is no result. Its band had its highest image at 32.22 eV when given up, which is no result either. Every barrier, place, length and energy here, but the perfect crystal's, comes from structures that the learned potential relaxed and DFT didn't. Fixed settings of the search for hops, unless a run says otherwise: BFGS relaxes the defect's forms to 0.015 eV/Å or for 150 steps, whichever comes first. A band starts with 5 to 9 images between its ends, and has springs of 1 eV/Å² and the improved tangent. FIRE moves it to 0.3 eV/Å or for 25 steps, and then, with its top image climbing and looser limits for the others, to 0.04 eV/Å or for 80 steps. A band that passes a resting place is split there. A top image that hasn't settled is then moved on its own, by BFGS. A hop is given up if its ends relax to other places, if over 0.12 eV/Å is left on its top image, or if an atom jumps over 2.2 Å between images. In a larger cell BFGS relaxes each form and saddle to 0.01 eV/Å or for 110 steps, with a saddle kept from moving along its band. Any band still running 120 minutes into the search is stopped, and so is any relaxation at 180 minutes. Within one search, any second potential only recalculates the energies, with no atom moved, and its figures aren't given here."]}, "run_times": {"this_calculation": ["The learned potential PET-MAD, relaxations and nudged elastic bands for an interstitial's hops (91 atoms, at least 5 paths, minima and saddles relaxed again with 271 atoms): 35 min on 16 vCPUs (Intel Xeon).", "The learned potential PET-OMat, relaxations and nudged elastic bands for an interstitial's hops (91 atoms, at least 3 paths, minima and saddles relaxed again with 271 atoms): 14 min on 16 vCPUs (Intel Xeon).", "Together these used 13 vCPU-hours."]}}